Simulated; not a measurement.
{"formula": "La(SO4)Br", "space_group": "C2/m", "property": "electric field gradients and quadrupole couplings", "method": {"name": "r²SCAN", "program": "dft", "known_error": "In our tests on 74 crystals, 83 quadrupole couplings of various elements lay typically 10% from the measured ones, and within 25% four times in five, though small ones can be far off."}, "notes": ["The gradients are for atoms at rest. Vzz is the tensor's principal value of largest size. A coupling is the size of eQVzz/h, for the isotope's tabulated quadrupole moment Q (Stone, IAEA, INDC(NDS)-0833, 2021). A site's number counts its element's sites in the structure's order.", "The remaining notes are on the crystal's structure and ground state.", "The gap in r²SCAN is typically 20 to 30% too narrow, by our tests."], "caution": "Some of these results are doubtful; see the notes after them.", "structure": {"cell": {"a": 10.284, "b": 7.167, "c": 6.745, "beta": 103.1}, "sites": [["La", "4i", 0.2388, 0, 0.1549], ["S", "4i", 0.3673, 0, 0.7446], ["Br", "4i", 0.0298, 0, 0.7561], ["O", "4i", 0.2973, 0, 0.5301], ["O", "4i", 0.4888, 0, 0.2339], ["O", "8j", 0.1755, 0.3357, 0.1473]], "relaxed_in": "r²SCAN", "starting_structure": "a calculated one from the Alexandria database"}, "values": {"sites": {"La": {"Vzz_1e21_V_per_m2": -4.1, "asymmetry": 0.93, "isotope": "139La", "quadrupole_coupling_size_MHz": 20.4, "highest_NQR_line_MHz": 3.97}, "S": {"Vzz_1e21_V_per_m2": -1.92, "asymmetry": 0.93, "isotope": "33S", "quadrupole_coupling_size_MHz": 3.23, "highest_NQR_line_MHz": 1.83}, "Br": {"Vzz_1e21_V_per_m2": 8.73, "asymmetry": 0.1, "Vzz_axis": "at 40° to its shortest bond (to La)", "isotope": "79Br", "quadrupole_coupling_size_MHz": 65.1, "highest_NQR_line_MHz": 32.6}, "O1": {"Vzz_1e21_V_per_m2": 13.8, "asymmetry": 0.18, "isotope": "17O", "quadrupole_coupling_size_MHz": 8.55, "highest_NQR_line_MHz": 2.55}, "O2": {"Vzz_1e21_V_per_m2": 13.8, "asymmetry": 0.11, "isotope": "17O", "quadrupole_coupling_size_MHz": 8.56, "highest_NQR_line_MHz": 2.56}, "O3": {"Vzz_1e21_V_per_m2": 14.2, "asymmetry": 0.23, "isotope": "17O", "quadrupole_coupling_size_MHz": 8.79, "highest_NQR_line_MHz": 2.61}}}, "ground_state": {"method": "r²SCAN", "program": "dft", "energy_above_hull_meV_per_atom": 25, "magnetic_order": "none"}, "notes_on_the_results": {"notes": ["By Löwdin's projections, Br's p orbital along the axis of Vzz holds 1.74 electrons, and the two across it 1.85 each on average. These counts move charge from anions to cations, so they compare only between sites with like neighbours, and to about 0.03 electron. In our tests an imbalance of under 0.2 electron followed the gradient poorly.", "Where the asymmetry is near 1, Vzz's sign and axis say little."]}, "run_times": {"this_property": ["r²SCAN single point with electric field gradients (14 atoms, 180 k-points): 4 s on 16 vCPUs (AMD EPYC).", "r²SCAN single point (14 atoms, 180 k-points): 12 s on 16 vCPUs (Intel Xeon).", "Together these used 4.3 vCPU-minutes."]}}